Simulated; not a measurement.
{"formula": "Sr8PtGa2", "space_group": "C2/m", "property": "magnetic ground state among collinear orders", "method": {"name": "r²SCAN+rVV10", "program": "dft", "known_error": "On metals with no moment on V to Ni or in an f shell in our tests, it told rightly whether a magnet has a net moment or is an antiferromagnet in 4 of 7, gave moments to 7 of 18 that have no magnetic order, and made weak magnets' moments several times too large. Its competing phases and elements may have used any of our builds. Put on one zero, their energies agreed within 0.13 meV per atom in nine of ten, but about one magnetic run in fifty ended in another state."}, "notes": ["The moments are spins alone, and a site's is that within a sphere whose radius is about 0.4 of its atom's shortest bond.", "A label such as Sr3 counts that element's sites, in the structure's order.", "The values with spin–orbit coupling rest on a further run, with no atom moved and the spins started along c. All the others leave it out.", "The polarisation is averaged over about 0.1 eV.", "r²SCAN+rVV10 can give a metal moments that are too large, or that the real one lacks, and can choose the wrong order."], "caution": "Some of these results are doubtful; see the notes after them.", "values": {"magnetic_order": "ferromagnetic", "kind_of_order_is_decided_in_this_method": false, "net_moment_μB_per_formula_unit": 0.88, "magnetisation_T": 0.022, "site_moments_μB": {"Sr3": 0.04, "Ga": 0.07}, "spin_polarisation_at_fermi_level_percent": 16, "with_spin_orbit": {"net_spin_moment_μB_per_formula_unit": 0.94}, "without_it_on_the_same_k_points": {"net_spin_moment_μB_per_formula_unit": 0.93}, "list_of_orders": [{"order": "parallel spins with another filling of the orbitals", "energy_meV_per_magnetic_atom": -5.1}, {"order": "parallel spins", "energy_meV_per_magnetic_atom": 0}, {"order": "no moments", "energy_meV_per_magnetic_atom": 26}]}, "structure": {"cell": {"a": 24.832, "b": 4.322, "c": 8.584, "beta": 90.24}, "sites": [["Sr", "4i", 0.1195, 0, 0.5099], ["Sr", "4i", 0.1198, 0, -0.0065], ["Sr", "4i", 0.2556, 0, 0.2512], ["Sr", "4i", 0.4894, 0, 0.7617], ["Pt", "2a", 0, 0, 0], ["Ga", "4i", 0.3434, 0, 0.7452]], "relaxed_in": "r²SCAN+rVV10", "starting_structure": "a calculated one from the Alexandria database"}, "ground_state": {"method": "r²SCAN+rVV10", "program": "dft", "energy_above_hull_meV_per_atom": 66}, "notes_on_the_results": {"notes": ["By their coarse meshes of k-points, the list's energies can be several meV off.", "The magnetic order is undecided, since the lowest states are too close to rank with confidence. One of them has a net moment of 0.5 μB per formula unit, and the values are for another.", "No state is clearly lower than this one, of those found from seven collinear starts. The list's distances and energies, per magnetic atom, are from rougher runs with fewer k-points, on the structure relaxed from parallel spins. With the two compared states relaxed and with the full k-points, the best other state lies 28 meV per magnetic atom higher. Most of the moment lies outside the spheres of the atoms that count as magnetic, so these energies aren't couplings between those atoms' spins. The list leaves out further states, from +11.6 up. One rougher run, whose opposed spins are slight within the atomic spheres, ended 3.9 meV per magnetic atom above parallel spins, and isn't counted among the other states. So parallel spins may lead by less or not at all. The atoms that count as magnetic here are 1/4 of the Sr and all of the Ga."]}}